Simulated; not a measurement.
{"molecule": "SeMe2", "what": "The cross section and rate for the ionisation of dimethylselenium by electrons, with its polarisability, in the gas", "formula": "C2H6Se", "ligands": {"Me": "methyl"}, "about": "Each species is calculated as one molecule in vacuum, in its lowest form found. Molecules are chosen to fill series, and some have never been made.", "series": ["The ions of MMe2, in the gas", "The ions of SeMeX, in the gas", "The ions of SeX2, in the gas", "The ions of SeH₂₋ₙMeₙ, in the gas", "The ions of SeMe₂₋ₙ(iPr)ₙ, in the gas", "The ions of SeMe₂₋ₙ(tBu)ₙ, in the gas", "The ions of SeMe₂₋ₙ(CF3)ₙ, in the gas", "The ions of SeMe₂₋ₙ(vinyl)ₙ, in the gas", "The ions of SeMe₂₋ₙPhₙ, in the gas", "The ions of SeMe₂₋ₙ(SiH3)ₙ, in the gas", "The ions of SeMe₂₋ₙClₙ, in the gas", "The ions of SeMe₂₋ₙBrₙ, in the gas", "The ions of SeMe₂₋ₙ(NCO)ₙ, in the gas", "The ions of SeMe₂₋ₙ(NHMe)ₙ, in the gas", "The ions of SeMe₂₋ₙ(SH)ₙ, in the gas", "The ions of SeMe₂₋ₙ(SMe)ₙ, in the gas"], "method": {"structure": "The lowest form found of the neutral, a singlet, from starts that the learned potential OrbMol-v2 proposed. It was relaxed in ωB97X-D3(BJ), in PySCF.", "cross_section": "The binary-encounter-Bethe (BEB) model of Kim and Rudd (Phys. Rev. A 50, 3954), a formula with no fitted constant, on the binding and kinetic energies of Hartree–Fock orbitals from PySCF 2.15.1. Those are in def2-TZVP. The level with the largest share (95%) of the orbital that ωB97X-D3(BJ)'s ion lacks is moved to ωB97M-V's vertical ionisation energy, as is any that lies above that, and the others keep Hartree–Fock's energies, which are often too deep. The rates depend strongly on those levels, so they're rougher than the peak. It's the total over all the ions that a collision gives, but leaves out excitation followed by autoionisation. Orbitals of like energies are listed together. Atoms beyond Ne have that basis uncontracted, and SBKJC core potentials, after Huo and Kim (Chem. Phys. Lett. 319, 576). Ionisation from those cores is left out.", "on_G₀W₀'s_levels": "The same sum, on ωB97X-D3(BJ)'s orbitals in that basis, with their binding energies from PySCF's G₀W₀ (density-fitted, by analytic continuation), and with no level moved. Each estimates a band of the photoelectron spectrum, without spin–orbit coupling, though beyond about 20 eV a real band often breaks up into satellites. Levels that DFT puts deeper than 40 eV only keep DFT's energies, and are marked so. A level's make-up is Löwdin's, in the free atoms' orbitals.", "dipole_and_polarisability": "ωB97M-V without its VV10 term, in PySCF, with all electrons in x2c-TZVPPall and diffuse functions. The polarisability is the electronic part alone, from the dipole in small static fields."}, "checks_against_measurements": ["On 13 measured peak cross sections of main-group molecules (etchants, CO2 and halides of Si, Ga, Ge and Sn), BEB on Hartree–Fock's levels is off by a mean of 1.54 Å² (20.6%), and it misses the limits that were set beforehand (20% in values, 50% in their differences, and 85% of those with the right sign). Its mean signed error is -9.8%, and its largest is 3.71 Å². Its differences between related molecules are 38% off, and 10 of the 11 that are clearly not zero have the right sign. On those 13, BEB on G₀W₀'s levels is off by 22.7%, and misses the limits too. On 7 more (alcohols, oxides of nitrogen and C2H2), which are too few to judge, the two are off by 12.5% and 20.6%, or 16.1% and 19.5% with a rough value for SiMe4.", "The rates, and the cross sections away from the peak, aren't checked.", "On 240 measured photoelectron bands up to 20 eV, of 50 small closed-shell molecules with no metal (matched in order), G₀W₀ is off by a mean of 0.24 eV (1.6%) and at most 1.0 eV, which passes the limit of 3% that was set beforehand. On 58 measured first bands of closed shells, many with heavy atoms, G₀W₀ is off by a mean of 0.15 eV (1.3%) and at most 0.5 eV, which passes the limit of 3% that was set beforehand. Radicals' aren't checked.", "On 16 measured polarisabilities (of hydrides, halides, three metallocenes and OsO4), ωB97M-V is off by a mean of 0.31 Å³ (3.6%), which passes the limit of 6% that was set beforehand, as do its trends. It had no case like this one, so this counts as unchecked."], "vertical_ionisation_energy_eV": {"ωB97M-V": 8.28, "PBE0-D3(BJ)": 8.22, "r²SCAN-D4": 8.19, "B2GP-PLYP-D3(BJ)": 8.27, "CCSD(T)": 8.37}, "Hartree–Fock_orbitals_[binding_eV,kinetic_eV,electrons]": [[8.5, 17.4, 2, "moved to the ionisation energy"], [11.3, 22.1, 2], [12.7, 26.5, 2], [15.5, 26.6, 4], [16.2, 24.3, 4], [21.8, 22.5, 2], [25.7, 33.8, 2], [28.0, 23.7, 2], [306.1, 436.0, 4]], "BEB_cross_section_Å²": {"10 eV": 0.512, "12 eV": 1.15, "15 eV": 2.34, "20 eV": 4.67, "30 eV": 7.83, "50 eV": 10.1, "70 eV": 10.4, "100 eV": 9.84, "200 eV": 7.48, "500 eV": 4.24, "1000 eV": 2.54}, "its_peak": {"eV": 65, "Å²": 10.4}, "BEB_rate_coefficient_for_Maxwellian_electrons_m³_per_s": {"kT = 2 eV": {"value": 6e-16, "with_the_methods'_highest_and_lowest_ionisation_energies": [5.7e-16, 6.3e-16]}, "kT = 3 eV": {"value": 3.6e-15, "with_the_methods'_highest_and_lowest_ionisation_energies": [3.5e-15, 3.7e-15]}, "kT = 5 eV": {"value": 1.9e-14, "with_the_methods'_highest_and_lowest_ionisation_energies": [1.8e-14, 1.9e-14]}, "kT = 10 eV": {"value": 8.3e-14, "with_the_methods'_highest_and_lowest_ionisation_energies": [8.2e-14, 8.4e-14]}}, "on_G₀W₀'s_levels": {"G₀W₀_levels_[binding_eV,kinetic_eV,electrons,make-up]": [[8.3, 17.9, 2, "91% Se 4p"], [11.1, 23.1, 2, "53% Se 4p, 25% C 2p"], [12.3, 27.5, 2, "56% C 2p, 28% Se 4p"], [14.6, 26.9, 4, "58% C 2p, 34% H 1s"], [15.2, 24.4, 4, "58% C 2p, 32% H 1s"], [19.5, 24.5, 2, "38% Se 4s, 22% C 2p"], [22.8, 34.7, 2, "53% C 2s, 38% H 1s"], [24.4, 22.7, 2, "36% C 2s, 34% Se 4s"], [280.0, 435.5, 4, "99% C 1s", "DFT's"]], "BEB_cross_section_Å²": {"10 eV": 0.48, "12 eV": 1.14, "15 eV": 2.44, "20 eV": 5.07, "30 eV": 8.56, "50 eV": 11.0, "70 eV": 11.2, "100 eV": 10.5, "200 eV": 7.98, "500 eV": 4.51, "1000 eV": 2.69}, "its_peak": {"eV": 64, "Å²": 11.2}, "BEB_rate_coefficient_for_Maxwellian_electrons_m³_per_s": {"kT = 2 eV": 6e-16, "kT = 3 eV": 3.7e-15, "kT = 5 eV": 2e-14, "kT = 10 eV": 9e-14}, "agreement": "Its first level, at 8.34 eV, is 1% above ωB97M-V's vertical ionisation energy. Its peak is 8% above that on Hartree–Fock's levels, and its rate at kT = 3 eV is 4% above theirs."}, "in_ωB97M-V": {"dipole_moment_D": 1.41, "mean_polarisability_Å³": 8.41}, "atoms_in_ωB97X-D3(BJ)_Å": "Se 0.000 0.000 0.000; C -1.218 1.233 0.867; H -1.284 2.161 0.300; H -0.815 1.445 1.857; H -2.204 0.781 0.969; C -0.982 -0.153 -1.663; H -1.977 -0.558 -1.480; H -1.055 0.819 -2.150; H -0.428 -0.837 -2.306", "run_times": ["ωB97X-D3(BJ) relaxations of a neutral species, with its vibrations, and its single points in four functionals and with spin–orbit coupling, and its ions at that structure, its Hartree–Fock orbitals and its dipole in small fields, in PySCF (9 atoms): 220 s on 4 vCPUs (Intel Xeon).", "ωB97X-D3(BJ) single points of a neutral and its cation, with the neutral's Hartree–Fock orbitals and G0W0 levels, in PySCF (9 atoms): 32 s on 4 vCPUs (Intel Xeon)."]}